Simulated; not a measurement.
{"formula": "CsNaSn2Br6", "space_group": "R3", "property": "Bader charges", "method": {"name": "r²SCAN+rVV10, with Bader's analysis of the density", "program": "our DFT code", "known_error": "In our tests on over 100 crystals, our DFT code's and VASP's mean charges of an element differed by 0.01 e in the median, and by about 0.3 e at most, in perchlorates, where our DFT code's match a calculation with all the electrons."}, "notes": ["A Bader charge is not an oxidation state: in a salt it's usually smaller, and in an alloy it also counts how the atoms share the space.", "Our own script averages the atoms' charges, and gives any maximum of the density on a bond between two like atoms of a non-metal or metalloid to those atoms.", "The values leave out spin–orbit coupling.", "The remaining notes are on the crystal's structure and ground state.", "The gap of a halide in r²SCAN+rVV10 is typically 25 to 35% too narrow, by our tests.", "With spin–orbit coupling a gap in r²SCAN+rVV10 is usually too narrow, so it needn't be nearer the real one than the gap without."], "structure": {"cell": {"a": 7.759, "c": 21.002}, "sites": [["Cs", "3a", 0, 0, 0], ["Na", "3a", 0, 0, 0.4688], ["Sn", "3a", 0, 0, 0.2678], ["Sn", "3a", 0, 0, 0.783], ["Br", "9b", -0.0002, 0.5557, 0.0416], ["Br", "9b", 0.0283, 0.3622, 0.8652]], "relaxed_in": "r²SCAN+rVV10", "starting_structure": "a calculated one from the Alexandria database"}, "values": {"mean_charges_e": {"Cs": 0.87, "Na": 0.88, "Sn": 1.17, "Br": -0.68}, "mean_basin_volumes_Å3": {"Cs": 42.1, "Na": 10.3, "Sn": 24.5, "Br": 42.7}}, "ground_state": {"method": "r²SCAN+rVV10", "program": "our DFT code", "energy_above_hull_meV_per_atom": 62, "magnetic_order": "none"}, "notes_on_the_results": {"notes": ["The basins leave out 2% of the cell, where the density is under 0.001 electrons per bohr³."]}, "run_times": {"this_property": ["Our DFT code, r²SCAN+rVV10 single point with Bader charges (10 atoms, 5×5×5 k-mesh): 66 s on 4 vCPUs (Intel Xeon)."]}}